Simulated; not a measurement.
{"formula": "Sr2Mg3Zn", "space_group": "R-3m", "property": "electric field gradients and quadrupole couplings", "method": {"name": "r²SCAN", "program": "dft", "known_error": "In our tests on 74 crystals, 83 quadrupole couplings of various elements lay typically 10% from the measured ones, and within 25% four times in five, though small ones can be far off."}, "caution": "Some of these results are doubtful; see the notes after them.", "structure": {"cell": {"a": 6.259, "c": 15.341}, "sites": [["Sr", "6c", 0, 0, 0.3735], ["Mg", "9d", 0.5, 0, 0.5], ["Zn", "3a", 0, 0, 0]], "relaxed_in": "r²SCAN", "starting_structure": "a calculated one from the Alexandria database"}, "values": {"sites": null}, "ground_state": {"method": "r²SCAN", "program": "dft", "energy_above_hull_meV_per_atom": 41, "magnetic_order": "none"}, "notes_on_the_results": {"notes": ["The gradients are for atoms at rest. Vzz is the tensor's principal value of largest size, in 10²¹ V/m², and η its asymmetry. C_Q is the size of eQVzz/h, for ⁶⁷Zn, which has spin 5/2 and Q = +122 mb (Stone, IAEA, INDC(NDS)-0833, 2021). None is given as a value, since a gradient at Zn didn't settle.", "The gradient at Zn didn't settle, since its Vzz of about +0.66 changes by 0.19 on a coarser mesh of k-points.", "Vzz at other sites: Sr −1.15, Mg +0.28.", "At another element's site that isn't called unsure, a coarser mesh of k-points may change the gradient by up to a quarter, or by 0.04 × 10²¹ V/m² where it is small."]}, "run_times": {"this_property": ["r²SCAN single point with electric field gradients (6 atoms, 13×13×13 k-mesh): 9 s on 16 vCPUs (AMD EPYC).", "r²SCAN single point with electric field gradients (6 atoms, 10×10×10 k-mesh): 15 s on 4 vCPUs (AMD EPYC).", "Together these used 3.4 vCPU-minutes."]}}